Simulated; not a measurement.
{"formula": "Gd4Zr3O12", "space_group": "P-1", "property": "vacancy", "of": {"defect": "Gd vacancy", "site": ["Gd", "2i", 0.3849, 0.6997, 0.8665], "charge": 0}, "method": {"name": "r²SCAN supercell, relaxed in a fixed cell", "program": "dft", "known_error": "In 25 pure metals the vacancy's energy was 0.3 eV from the measured one on average and up to 1.1 eV off, and five vacancies other than O's in compounds with a gap were 0.2 to 1.1 eV too low; no alloy or metallic compound was checked, and of magnetic compounds only two oxides, whose O vacancies were 0.3 and 0.9 eV too high."}, "notes": ["It is in an antiferromagnetic supercell of 114 atoms that repeats every 9.8 Å.", "In the compound the chemical potential of Gd is at most its element's, and wherever it is lower, the vacancy costs less by as much.", "Only the neutral defect was calculated, though in a crystal with a gap a charged one may cost less.", "An element's sites are numbered in the order in which the structure lists them.", "The remaining notes are on the crystal's structure and ground state.", "The gap in r²SCAN is typically 20 to 30% too narrow, by our tests.", "r²SCAN can choose the wrong magnetic order, or give one to a crystal that really has none."], "caution": "Some of these results are doubtful; see the notes after them.", "values": {"formation_energy_with_its_atom_put_in_its_element_eV": 13.54, "the_same_with_no_atom_moved_eV": 15.53, "element_as": "ferromagnetic hcp Gd (space group P6_3/mmc)", "change_of_net_moment_muB": 6.0}, "structure": {"cell": {"a": 6.37, "b": 6.435, "c": 6.637, "alpha": 99.89, "beta": 98.14, "gamma": 99.84}, "sites": [["Gd", "2i", 0.3005, 0.1345, 0.6091], ["Gd", "2i", 0.3849, 0.6997, 0.8665], ["Zr", "1a", 0, 0, 0], ["Zr", "2i", 0.1525, 0.601, 0.3321], ["O", "2i", 0.0153, 0.6805, 0.8766], ["O", "2i", 0.0785, 0.9069, 0.2991], ["O", "2i", 0.1688, 0.4316, 0.5743], ["O", "2i", 0.312, 0.0637, 0.9406], ["O", "2i", 0.4077, 0.8094, 0.5629], ["O", "2i", 0.4126, 0.5841, 0.1814]], "relaxed_in": "r²SCAN", "starting_structure": "a guess, made by putting other elements into another crystal's structure, and relaxing or resizing it with learned potentials"}, "ground_state": {"method": "r²SCAN", "program": "dft", "energy_above_hull_meV_per_atom": 0, "magnetic_order": "antiferromagnetic", "kind_of_order_is_decided_in_this_method": false}, "notes_on_the_results": {"notes": ["Of the sites that DFT relaxed, the cheapest is Gd2.", "Relaxing moves the nearest atoms: 7 O by between 0.35 Å inwards and 0.26 Å outwards. That counts only the distance from the site, and the whole move is up to 0.82 Å. The distances that shorten by 0.4 Å or more, to under 3.6 Å, are 1 O–Zr from 3.18 to 2.18 Å, 1 Zr–Zr from 3.82 to 3.41 Å, 1 O–O from 2.66 to 1.32 Å, 1 Gd–O from 4.35 to 3.59 Å, 1 O–O from 3.42 to 2.80 Å and 2 O–O from 3.60 to 3.08 Å. One further Zr atom moves by 0.6 Å.", "The crystal's gap in r²SCAN is 4.46 eV, and the vacancy leaves 1.0 empty states in it, about 1.0 eV above the valence band. Its filled levels lie up to about 0.2 eV above the valence band.", "Many real oxides, nitrides and halides trap a hole on one or two anions beside a cation's vacancy, and a functional without exact exchange tends to spread it. So such a vacancy's empty levels may lie much deeper in the gap, and nothing here shows that it is a shallow acceptor.", "A learned potential (PET-OMat) gave DFT its first guesses, and found no other low minimum by pushing the atoms around this vacancy. 16 further starting structures for DFT had a new bond between two of the vacancy's anions, or one anion moved into the empty site. One of the first kind gave the lowest form. Also relaxed: Gd1 from a starting structure with bonded anions, 0.15 eV higher (its largest move is O's 1.43 Å and its shortest new contact is O–O at 1.35 Å); Gd1 from a starting structure with bonded anions, 0.18 eV higher (its largest move is O's 1.46 Å and its shortest new contact is O–O at 1.34 Å); Gd2 from a starting structure with bonded anions, 0.26 eV higher (its largest move is O's 1.64 Å and its shortest new contact is O–O at 1.33 Å); Gd1 from a starting structure with bonded anions, 0.28 eV higher; Gd1 from its first guess, 0.71 eV higher; Gd2 from a starting structure with bonded anions, 0.74 eV higher; Gd1 from a starting structure with bonded anions, 0.82 eV higher; Gd2 from its first guess, 0.91 eV higher; Gd2 from the undistorted crystal, 0.97 eV higher; Gd1 from a starting structure with an anion in the empty site, 2.00 eV higher; Gd2 from a starting structure with an anion in the empty site, 2.29 eV higher; Gd2 from a starting structure with an anion in the empty site, 2.39 eV higher; and 3 more.", "The remaining notes are on the crystal's structure and ground state.", "Learned potentials relaxed some other structures of this formula and put them higher, and DFT didn't calculate them, so one may still be lower.", "The magnetic order is undecided, since the lowest states are too close to rank with confidence."]}, "run_times": {"this_property": ["The learned potential PET-OMat, relaxations of a supercell with a vacancy (113 atoms, 2 defect positions): 2.2 min on 16 vCPUs (AMD EPYC).", "r²SCAN relaxation in a fixed cell, 21 runs (6 k-points, spin-polarised): from 3.2 min (114 atoms, 8 steps) to 14 min (113 atoms, 25 steps) on 16 vCPUs (AMD EPYC), summing to 2.0 h.", "r²SCAN single point, 6 runs (spin-polarised): from 28 s (38 atoms, 18 k-points) to 2.7 min (113 atoms, 12 k-points) on 16 vCPUs (AMD EPYC), summing to 10 min.", "Together these used 34 vCPU-hours.", "Its runs, timed or not, include those on the perfect crystal, but not any shared ones behind its element's energy."]}}